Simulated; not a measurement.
{"material": "amorphous B₀.₉Be₀.₁O₁.₄₅ on GaN", "family": "amorphous insulators on GaN and silicon carbide", "design": {"channel": "GaN", "host": "B", "guest": "Be", "share": 0.1, "nitrogen": 0}, "what": "one cell of amorphous B₀.₉Be₀.₁O₁.₄₅", "formula": "Be5B48O77", "method": "Quenched from the melt with the learned potential PET-MAD, which also gave the vibrations, and relaxed with its cell in r²SCAN (our DFT code). The gap with vibrations is from one snapshot, so its difference from the gap at rest is noisy. A gap is at Γ. It passes over one filled level for every 20 anions, and up to as many empty ones that are spread over fewer than ten atoms. The optical permittivity is from r²SCAN in VASP.", "check_against_measurements": {"summary": "Barriers for holes were compared with 18 photoemission values from three groups, mostly of simple oxides on GaN. A change of insulator within one group's values was 0.63 eV off, against 1.03 eV for predicting no change, but among the metal oxides alone it was hardly better than predicting no change. Barriers for electrons failed the same check (1.6 eV off, no better than no change), and oxynitrides, the interface's own dipole and the other properties are unchecked.", "properties": {"barrier for holes": {"bar": "missed, with an error in a change of 0.63 eV, where 0.5 was allowed and predicting no change gives 1.03", "least_change_taken_as_resolved": "0.65 eV"}}, "failed": {"barrier for electrons": "an error in a change of 1.63 eV, against a bar of 0.50 and 1.60 for predicting no change"}}, "known_limit": "Against 12 measured cases on GaN and SiC, ten of this method's conduction edges were within about 0.8 eV, as often high as low. MgO's was about 3 eV too low, and that of an oxide of Al and Ti 1.5 eV too high. So a change in the barrier for electrons between insulators was no better than predicting none.", "caveats": ["By our own rule, a cell is partly crystallised if its cations' strongest Bragg peak is over half a perfect crystal's. Glassy ones have 0.15 to 0.4 of it, and some lie between.", "The hybrid's gaps of these glasses can miss those of real films by about 2 eV either way. Silica's is 9.9 eV against a measured 8.9 (Afanas'ev and Stesmans, 2000), and MgO's barriers on GaN are 2.3 eV for holes and 0.1 for electrons, against a measured 1.2 and 2.8 (Supardan and colleagues, 2019)."], "quench_ps": 13.8, "partly_crystallised": false, "density_g_cm3": 1.65, "optical_permittivity_zz": 2.051, "gap_ev": {"r2scan": 5.871, "hse06": 6.924, "dielectric_dependent_pbe0": 10.001, "dielectric_dependent_pbe0_with_vibrations": 9.692}, "cations": {"B": {"anions_around": 3.042, "median_bond_angstrom": 1.368}, "Be": {"anions_around": 3.2, "median_bond_angstrom": 1.537}}, "largest_force_left_ev_angstrom": 0.058, "structure_from_learned_potential": {"lattice_angstrom": [[12.097, 0.0, 0.0], [0.0, 12.097, 0.0], [0.0, 0.0, 12.097]], "sites_fractional": [["O", 0.6958, 0.7581, 0.2664], ["B", 0.1705, 0.455, 0.4507], ["B", 0.4839, 0.3002, 0.8413], ["O", 0.7313, 0.2784, 0.0504], ["O", 0.1916, 0.0653, 0.4429], ["O", 0.3081, 0.0969, 0.2901], ["O", 0.69, 0.4267, 0.6645], ["O", 0.4563, 0.7423, 0.4316], ["B", 0.0531, 0.6124, 0.7592], ["O", 0.7982, 0.1042, 0.9971], ["B", 0.914, 0.4595, 0.7356], ["O", 0.903, 0.6342, 0.9169], ["O", 0.5421, 0.3316, 0.7497], ["B", 0.9758, 0.9265, 0.5159], ["O", 0.3581, 0.0822, 0.5464], ["O", 0.9968, 0.2176, 0.4818], ["O", 0.2804, 0.0605, 0.0968], ["Be", 0.0314, 0.1415, 0.5926], ["B", 0.6707, 0.0316, 0.2342], ["O", 0.5621, 0.527, 0.7701], ["O", 0.0014, 0.5256, 0.7104], ["O", 0.5224, 0.9961, 0.4857], ["B", 0.9673, 0.6543, 0.0021], ["O", 0.9798, 0.1559, 0.7056], ["O", 0.5909, 0.9948, 0.6697], ["B", 0.6326, 0.6091, 0.8046], ["O", 0.3501, 0.8982, 0.4926], ["O", 0.4089, 0.8273, 0.9239], ["B", 0.2062, 0.6168, 0.2241], ["B", 0.3162, 0.1275, 0.18], ["B", 0.4015, 0.1167, 0.8263], ["B", 0.3082, 0.8056, 0.9714], ["O", 0.6589, 0.1268, 0.1871], ["O", 0.9458, 0.3653, 0.357], ["B", 0.5814, 0.8956, 0.0684], ["O", 0.7447, 0.0678, 0.7725], ["B", 0.6073, 0.002, 0.5577], ["B", 0.6444, 0.8104, 0.1874], ["O", 0.2391, 0.6653, 0.3188], ["B", 0.3323, 0.5129, 0.1012], ["O", 0.2805, 0.6054, 0.1403], ["O", 0.0049, 0.8731, 0.6122], ["B", 0.2142, 0.135, 0.7341], ["B", 0.219, 0.0462, 0.3357], ["B", 0.0251, 0.1339, 0.8022], ["O", 0.9433, 0.8753, 0.4233], ["O", 0.2788, 0.8682, 0.0613], ["Be", 0.725, 0.2322, 0.175], ["O", 0.4189, 0.522, 0.4123], ["B", 0.9476, 0.1173, 0.425], ["O", 0.1216, 0.5983, 0.8482], ["O", 0.0985, 0.5848, 0.2045], ["O", 0.1505, 0.9816, 0.272], ["B", 0.0082, 0.3238, 0.4411], ["O", 0.4013, 0.007, 0.8556], ["B", 0.7532, 0.0479, 0.4234], ["B", 0.8644, 0.3697, 0.2786], ["B", 0.0394, 0.0093, 0.2648], ["B", 0.0094, 0.9588, 0.0734], ["B", 0.7464, 0.1804, 0.7645], ["O", 0.6112, 0.7159, 0.7712], ["B", 0.6778, 0.7818, 0.7115], ["O", 0.5383, 0.9593, 0.9909], ["O", 0.2713, 0.7247, 0.4995], ["O", 0.4346, 0.3721, 0.9113], ["O", 0.8786, 0.3849, 0.6574], ["O", 0.3222, 0.1527, 0.7543], ["O", 0.3582, 0.2275, 0.1547], ["O", 0.9257, 0.9581, 0.9964], ["B", 0.3647, 0.7861, 0.4713], ["B", 0.7718, 0.348, 0.6638], ["O", 0.2571, 0.4081, 0.3956], ["O", 0.1155, 0.9704, 0.039], ["O", 0.2471, 0.725, 0.9237], ["O", 0.789, 0.7211, 0.4302], ["B", 0.4496, 0.932, 0.9219], ["O", 0.588, 0.4409, 0.0124], ["O", 0.7178, 0.5924, 0.8735], ["O", 0.1787, 0.1295, 0.6216], ["O", 0.8928, 0.7112, 0.5944], ["O", 0.931, 0.6135, 0.1088], ["O", 0.4148, 0.5273, 0.0277], ["O", 0.7061, 0.9967, 0.3331], ["O", 0.6216, 0.6208, 0.3902], ["O", 0.9554, 0.6997, 0.2864], ["B", 0.6876, 0.9821, 0.7305], ["O", 0.0665, 0.7062, 0.0024], ["B", 0.1461, 0.6793, 0.9236], ["O", 0.999, 0.0951, 0.322], ["B", 0.4119, 0.9895, 0.5075], ["B", 0.0004, 0.635, 0.2144], ["O", 0.4115, 0.3638, 0.2909], ["O", 0.7485, 0.2368, 0.6681], ["B", 0.2475, 0.0926, 0.5352], ["O", 0.8032, 0.489, 0.0251], ["O", 0.7866, 0.2968, 0.2597], ["O", 0.7146, 0.0135, 0.5248], ["O", 0.0464, 0.7177, 0.7174], ["O", 0.3, 0.41, 0.1367], ["Be", 0.9053, 0.7693, 0.3743], ["B", 0.2269, 0.6491, 0.4312], ["B", 0.7579, 0.2054, 0.9677], ["O", 0.9834, 0.0397, 0.5178], ["B", 0.3571, 0.3327, 0.1974], ["O", 0.1398, 0.1264, 0.816], ["B", 0.4821, 0.4462, 0.9834], ["B", 0.5958, 0.4281, 0.7276], ["B", 0.862, 0.5157, 0.1165], ["O", 0.9632, 0.125, 0.8971], ["O", 0.7443, 0.2408, 0.8617], ["O", 0.4793, 0.1878, 0.862], ["B", 0.9814, 0.7669, 0.6408], ["B", 0.7932, 0.7295, 0.5472], ["O", 0.6357, 0.9312, 0.1703], ["O", 0.979, 0.9587, 0.1823], ["B", 0.6929, 0.6953, 0.3646], ["O", 0.8706, 0.4693, 0.2154], ["B", 0.8205, 0.5485, 0.9013], ["O", 0.8593, 0.4614, 0.8345], ["Be", 0.4944, 0.623, 0.4106], ["O", 0.7212, 0.8771, 0.7547], ["B", 0.366, 0.4369, 0.3685], ["B", 0.2226, 0.966, 0.0733], ["O", 0.0886, 0.3864, 0.4876], ["O", 0.7001, 0.7531, 0.6024], ["Be", 0.701, 0.4018, 0.0238], ["B", 0.8952, 0.0605, 0.9577], ["O", 0.8318, 0.1241, 0.4177], ["O", 0.592, 0.7834, 0.0894], ["O", 0.1633, 0.5652, 0.473]]}, "structure_after_r2scan": {"lattice_angstrom": [[12.296, -0.082, -0.613], [-0.082, 11.352, -0.037], [-0.613, -0.037, 12.977]], "sites_fractional": [["O", 0.7186, 0.717, 0.2397], ["B", 0.1901, 0.4556, 0.4366], ["B", 0.4377, 0.29, 0.8741], ["O", 0.7474, 0.2775, 0.0488], ["O", 0.1865, 0.1147, 0.4384], ["O", 0.3177, 0.1123, 0.3187], ["O", 0.6373, 0.3893, 0.6999], ["O", 0.4655, 0.7793, 0.4599], ["B", 0.0174, 0.6164, 0.7711], ["O", 0.8719, 0.1431, 0.9945], ["B", 0.8664, 0.4566, 0.764], ["O", 0.8844, 0.6534, 0.9283], ["O", 0.4954, 0.3052, 0.7899], ["B", 0.9702, 0.9177, 0.498], ["O", 0.352, 0.1354, 0.5494], ["O", 0.9836, 0.2269, 0.4555], ["O", 0.3591, 0.0145, 0.1635], ["Be", 0.0282, 0.1507, 0.5623], ["B", 0.6791, 0.0108, 0.2225], ["O", 0.5433, 0.5093, 0.8062], ["O", 0.949, 0.5271, 0.7359], ["O", 0.5153, 0.0546, 0.4978], ["B", 0.9586, 0.67, 0.0068], ["O", 0.9693, 0.1672, 0.6572], ["O", 0.603, 0.967, 0.646], ["B", 0.621, 0.5966, 0.7966], ["O", 0.3532, 0.936, 0.513], ["O", 0.3992, 0.819, 0.9919], ["B", 0.2138, 0.6243, 0.2245], ["B", 0.3635, 0.1143, 0.2262], ["B", 0.3656, 0.0846, 0.8382], ["B", 0.2899, 0.801, 0.0033], ["O", 0.6977, 0.1018, 0.1672], ["O", 0.9687, 0.3906, 0.3346], ["B", 0.6061, 0.8688, 0.0512], ["O", 0.7296, 0.0163, 0.7905], ["B", 0.6064, 0.0067, 0.5469], ["B", 0.6701, 0.7768, 0.1633], ["O", 0.2439, 0.6827, 0.3135], ["B", 0.3491, 0.5098, 0.1264], ["O", 0.2893, 0.6012, 0.1578], ["O", 0.0004, 0.8677, 0.5936], ["B", 0.1977, 0.1287, 0.7166], ["B", 0.2189, 0.0773, 0.3466], ["B", 0.0084, 0.1509, 0.7533], ["O", 0.924, 0.86, 0.4155], ["O", 0.241, 0.8696, 0.0705], ["Be", 0.7549, 0.2199, 0.1627], ["O", 0.4178, 0.5515, 0.4219], ["B", 0.9359, 0.1131, 0.4048], ["O", 0.0899, 0.6048, 0.8571], ["O", 0.1065, 0.5946, 0.1918], ["O", 0.1477, 0.0109, 0.2829], ["B", 0.0194, 0.3312, 0.417], ["O", 0.3879, 0.9721, 0.8706], ["B", 0.7376, 0.0355, 0.4108], ["B", 0.878, 0.3791, 0.2646], ["B", 0.0409, 0.0386, 0.25], ["B", 0.0739, 0.0362, 0.0688], ["B", 0.7242, 0.1368, 0.7879], ["O", 0.616, 0.6551, 0.7043], ["B", 0.6859, 0.7304, 0.6628], ["O", 0.5553, 0.9333, 0.9777], ["O", 0.2761, 0.7515, 0.4846], ["O", 0.4111, 0.3778, 0.9375], ["O", 0.8264, 0.3704, 0.6962], ["O", 0.3008, 0.0977, 0.7476], ["O", 0.4136, 0.214, 0.1988], ["O", 0.0322, 0.0412, 0.9677], ["B", 0.3706, 0.8197, 0.4838], ["B", 0.7258, 0.3184, 0.6986], ["O", 0.2761, 0.4064, 0.3942], ["O", 0.1834, 0.0625, 0.0898], ["O", 0.2345, 0.7177, 0.9424], ["O", 0.7941, 0.6801, 0.4066], ["B", 0.4452, 0.9104, 0.9451], ["O", 0.5818, 0.4279, 0.028], ["O", 0.698, 0.6231, 0.8751], ["O", 0.1702, 0.1478, 0.6092], ["O", 0.9034, 0.6855, 0.5642], ["O", 0.9317, 0.6298, 0.1078], ["O", 0.4231, 0.5324, 0.0588], ["O", 0.6816, 0.9831, 0.3229], ["O", 0.5991, 0.6521, 0.3628], ["O", 0.9715, 0.6928, 0.2858], ["B", 0.6895, 0.9384, 0.7154], ["O", 0.0591, 0.7182, 0.005], ["B", 0.1283, 0.6827, 0.9326], ["O", 0.9701, 0.0923, 0.3049], ["B", 0.41, 0.0394, 0.5199], ["B", 0.0102, 0.6412, 0.209], ["O", 0.4394, 0.3735, 0.323], ["O", 0.7156, 0.1975, 0.6983], ["B", 0.2421, 0.1331, 0.5319], ["O", 0.7838, 0.512, 0.0281], ["O", 0.8122, 0.288, 0.2503], ["O", 0.703, 0.004, 0.5042], ["O", 0.0231, 0.7201, 0.7177], ["O", 0.3346, 0.3975, 0.1624], ["Be", 0.9061, 0.7431, 0.3658], ["B", 0.2377, 0.6663, 0.4179], ["B", 0.7789, 0.2052, 0.971], ["O", 0.9897, 0.0364, 0.4904], ["B", 0.3963, 0.3285, 0.2309], ["O", 0.1206, 0.1377, 0.7831], ["B", 0.4757, 0.4459, 0.0071], ["B", 0.5563, 0.4006, 0.7648], ["B", 0.8524, 0.5352, 0.1134], ["O", 0.9386, 0.1492, 0.8313], ["O", 0.7184, 0.2006, 0.8787], ["O", 0.4053, 0.1775, 0.8956], ["B", 0.9748, 0.7577, 0.6254], ["B", 0.8014, 0.6917, 0.5165], ["O", 0.6426, 0.9024, 0.1587], ["O", 0.009, 0.0151, 0.146], ["B", 0.6943, 0.6814, 0.3397], ["O", 0.8606, 0.4823, 0.204], ["B", 0.7953, 0.5688, 0.9124], ["O", 0.8209, 0.467, 0.8555], ["Be", 0.4943, 0.6582, 0.4186], ["O", 0.7304, 0.8273, 0.7149], ["B", 0.3814, 0.4497, 0.3818], ["B", 0.2628, 0.9815, 0.1097], ["O", 0.112, 0.3784, 0.4667], ["O", 0.7106, 0.7046, 0.5639], ["Be", 0.6967, 0.4026, 0.0307], ["B", 0.9479, 0.1092, 0.9296], ["O", 0.8216, 0.1086, 0.4054], ["O", 0.6381, 0.7527, 0.0605], ["O", 0.179, 0.5728, 0.4524]]}, "run_times": ["r²SCAN and HSE06 on the channel's crystal in our DFT code (4 atoms): 11 s on 16 vCPUs (Intel Xeon).", "melt, quench and vibrations of the glass with PET-MAD, 6 runs (130 atoms): 5,224 to 5,422 s each on 4 vCPUs (AMD EPYC).", "r²SCAN relaxation of the glass in our DFT code, 6 runs (130 atoms): 311 to 1,021 s each on 16 vCPUs (AMD EPYC, Intel Xeon).", "levels of the glass in our DFT code, once with HSE06 and twice with dielectric-dependent PBE0, 6 runs (130 atoms): 217 to 581 s each on 16 vCPUs (AMD EPYC, Intel Xeon).", "melt and quench of the insulator on the channel with PET-MAD, 10 runs (319 atoms): 1,572 to 3,678 s each on 16 vCPUs (AMD EPYC).", "r²SCAN relaxation of the stack in our DFT code, 10 runs (409 atoms): 523 to 881 s each on 16 vCPUs (AMD EPYC, Intel Xeon)."]}